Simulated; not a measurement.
{"formula": "YAgNiF6", "space_group": "P-31c", "property": "refractive index and optical absorption", "method": {"name": "r²SCAN+U by independent particles, moved to HSE06's gap, without excitons, local fields, phonons or spin–orbit coupling", "program": "dft", "known_error": "We have no test on magnets, and in our tests on 54 other crystals with direct gaps over 1.2 eV, it missed the refractive index measured below the gap by 3% on average."}, "notes": ["In a magnet one shift for all transitions is crude, and those within an ion's own shell, which colour many such crystals, are missing.", "The onsets share the error of HSE06's gap. In our tests on 44 magnetic insulators of 3d metals, HSE06 missed the measured gap, mostly an edge of absorption, by 0.7 eV on average, and was usually too wide.", "The remaining notes are on the crystal's structure and ground state.", "In our tests on five chlorides and bromides, the gap in r²SCAN with a U was up to 1.5 eV too narrow. We have tested no fluoride, whose gap may be several eV too narrow.", "r²SCAN+U can choose the wrong magnetic order, or give one to a crystal that really has none."], "caution": "The crystal's structure or ground state is in some doubt; see the notes after the results.", "values": {"refractive_index_at_long_wavelengths": 1.52, "electronic_permittivity": 2.31, "refractive_index_at_589_nm": 1.53, "refractive_index_at_589_nm_by_polarisation": {"across c": 1.54, "along c": 1.51}, "birefringence_at_long_wavelengths": 0.032, "birefringence_at_589_nm": 0.033, "abbe_number": 68, "onset_of_direct_absorption_at_1_per_μm_eV": 5.49, "onset_above_band_gap_eV": 0.65, "onset_of_direct_absorption_at_10_per_μm_eV": 5.62, "direct_absorption_at_589_nm_per_μm": 0, "efficiency_of_an_ideal_solar_cell_0.5_μm_thick_by_direct_absorption_percent": 0.0}, "structure": {"cell": {"a": 5.65, "c": 9.683}, "sites": [["Ag", "2b", 0, 0, 0], ["Y", "2c", "1/3", "2/3", 0.25], ["Ni", "2d", "2/3", "1/3", 0.25], ["F", "12i", 0.0227, 0.3776, 0.6379]], "relaxed_in": "r²SCAN+U (U = 2.4 eV on Ni)", "starting_structure": "a calculated one from the Alexandria database"}, "ground_state": {"method": "r²SCAN+U", "program": "dft", "energy_above_hull_meV_per_atom": 120, "magnetic_order": "antiferromagnetic", "kind_of_order_is_decided_in_this_method": false}, "notes_on_the_results": {"notes": ["Every transition is moved up by 1.56 eV, which makes the least direct gap 4.86 eV, as in HSE06. The band gap in HSE06 is 4.84 eV, and without phonons nothing is absorbed between the two.", "The transition across r²SCAN+U's least direct gap, at Γ, is forbidden or nearly so: its Kane energy 2|p|²/m is under 0.01 eV. The first transition at that point whose mean Kane energy is 1 eV or more lies 3.00 eV higher.", "Direct absorption that is under 1 per μm, but can still matter in a thick piece, begins at the least direct gap of 4.86 eV.", "The polarisations' onsets lie close together: their spread, from where one reaches 1 per μm to where all do, is 0.04 eV.", "Up to 12 eV, the mean ε₂, smoothed by 0.1 eV, has 5 peaks, of which the lowest in energy and the most prominent are 0.46 at 5.7 eV, 0.66 at 7.9 eV, 1.6 at 10.7 eV and 1.6 at 11.2 eV.", "The remaining notes are on the crystal's structure and ground state.", "The magnetic order is undecided, since the lowest states are too close to rank with confidence.", "The gap depends on the order: in r²SCAN+U and on the same k-points, another state, with a net moment of 2.0 μB per formula unit, has a gap that is 0.06 eV narrower."]}, "run_times": {"this_property": ["HSE06 single point with band energies (18 atoms, 32 k-points, bands at 3 k-points, spin-polarised): 86 s on 16 vCPUs (AMD EPYC).", "r²SCAN+U single point with independent-particle optics (18 atoms, 196 k-points, 167 bands, k·p interpolation between the k-points, spin-polarised): 72 s on 16 vCPUs (Intel Xeon).", "r²SCAN+U single point with independent-particle optics (18 atoms, 196 k-points, 1 k-point for the optics, 50 empty bands, spin-polarised): 50 s on 16 vCPUs (AMD EPYC).", "Together these used 55 vCPU-minutes."]}}